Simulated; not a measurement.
{"formula": "Y5AuAl4", "space_group": "P4/mmm", "property": "plasma frequency and Fermi velocity", "method": {"name": "r²SCAN", "program": "The DFT code and BoltzTraP2 26.3.1", "known_error": "In our tests on 28 metals, its plasma frequencies missed the measured ones by 13% in the median and were mostly too high, most of all in the magnets Fe and FeSn, at 1.7 and 2.6 times the measured."}, "notes": ["BoltzTraP2 interpolated the bands from 1444 irreducible k-points. The sums over the Fermi surface are at 300 K, without spin–orbit coupling. The plasma frequency is Drude's, unscreened. All electrons are taken to have one mean free path λ, which isn't calculated. Correlations that make electrons heavier are left out."], "values": {"plasma_frequency_eV": 3.16, "rms_fermi_velocity_1e5_m_per_s": 4.46, "resistivity_times_mean_free_path_1e-16_ohm_m2": 24.5, "lowest_plasma_frequency_eV": 2.03, "highest_plasma_frequency_eV": 3.59, "resistivity_times_mean_free_path_along_best_axis_1e-16_ohm_m2": 18.7, "resistivity_times_mean_free_path_along_worst_axis_1e-16_ohm_m2": 64.7}, "structure": {"cell": {"a": 3.61, "c": 17.965}, "sites": [["Y", "1a", 0, 0, 0], ["Y", "2g", 0, 0, 0.1998], ["Y", "2g", 0, 0, 0.4023], ["Au", "1d", 0.5, 0.5, 0.5], ["Al", "2h", 0.5, 0.5, 0.0994], ["Al", "2h", 0.5, 0.5, 0.2991]], "relaxed_in": "r²SCAN", "starting_structure": "a calculated one from the Alexandria database"}, "ground_state": {"method": "r²SCAN", "program": "dft", "energy_above_hull_meV_per_atom": 53, "magnetic_order": "none"}, "notes_on_the_results": {"notes": ["The plasma frequency is 3.59 eV in the ab plane and 2.03 along c, with a root mean square of 3.16. On their own k-mesh, these sums have 0.45 states per eV and atom at the Fermi level.", "The resistivity times λ is 18.7 × 10⁻¹⁶ Ω m² in the ab plane and 64.7 along c, with a harmonic mean of 24.5."]}, "run_times": {"this_property": ["r²SCAN single point with band energies (10 atoms, 256 k-points, bands at 45 k-points): 13 s on 4 vCPUs (AMD EPYC).", "r²SCAN single point with band energies, 8 runs (10 atoms, 256 k-points): from 7 s (bands at 108 k-points) to 27 s (bands at 1,444 k-points) on 16 vCPUs (AMD EPYC), summing to 1.9 min.", "BoltzTraP2, band interpolation and Boltzmann transport, 5 runs (10 atoms, 9 bands): from 4 s (45 irreducible k-points) to 16 s (1,444 irreducible k-points) on 4 vCPUs (AMD EPYC), summing to 38 s.", "Together these used 34 vCPU-minutes."]}}